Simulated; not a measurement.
{"formula": "C17H13N3O", "space_group": "P-1", "property": "spin–orbit splittings at the band edges", "method": {"name": "r²SCAN with spin–orbit coupling", "program": "dft", "known_error": "In our tests on 11 semiconductors with no atom heavier than tellurium, r²SCAN's split-off energies were typically 5% under the measured ones (in Carrier and Wei, arXiv:cond-mat/0403409), while its gaps are usually too narrow, and its spin splittings have had only one test against measurement (Sakano et al., arXiv:1205.3005)."}, "notes": ["The bands, and so the gap, were made self-consistent with spin–orbit coupling, with no atom moved.", "The crystal has an inversion, which with time reversal keeps every level twofold, so no band's spins are split.", "Coordinates of k are in the reciprocal axes of the conventional cell.", "The remaining notes are on the crystal's structure and ground state.", "In a crystal of molecules, the gap in r²SCAN+rVV10 was typically 35 to 45% narrower than by G₀W₀ in our tests."], "structure": {"cell": {"a": 8.016, "b": 9.11, "c": 9.36, "alpha": 75.16, "beta": 85.33, "gamma": 86.17}, "sites": [["C", "2i", -0.0049, 0.2041, 0.2097], ["C", "2i", 0.04, 0.4627, 0.3077], ["C", "2i", 0.0654, 0.5288, 0.8042], ["C", "2i", 0.0875, 0.6578, 0.8535], ["C", "2i", 0.1009, 0.1943, 0.3222], ["C", "2i", 0.1242, 0.3243, 0.3705], ["C", "2i", 0.2367, 0.3201, 0.4828], ["C", "2i", 0.2695, 0.135, 0.7397], ["C", "2i", 0.2699, 0.8991, 0.0277], ["C", "2i", 0.2743, 0.7806, 0.1547], ["C", "2i", 0.3418, 0.2268, 0.5957], ["C", "2i", 0.3665, 0.7875, 0.547], ["C", "2i", 0.392, 0.9015, 0.9116], ["C", "2i", 0.3984, 0.6645, 0.1688], ["C", "2i", 0.4805, 0.3317, 0.9471], ["C", "2i", 0.4826, 0.2144, 0.0754], ["C", "2i", 0.4935, 0.8454, 0.4259], ["H", "2i", 0.0233, 0.8957, 0.8291], ["H", "2i", 0.0575, 0.5622, 0.347], ["H", "2i", 0.1287, 0.4208, 0.8524], ["H", "2i", 0.1691, 0.6512, 0.9421], ["H", "2i", 0.1699, 0.0888, 0.3694], ["H", "2i", 0.1737, 0.9891, 0.0184], ["H", "2i", 0.1784, 0.7816, 0.243], ["H", "2i", 0.2587, 0.8673, 0.5436], ["H", "2i", 0.3248, 0.6782, 0.5384], ["H", "2i", 0.3837, 0.4218, 0.9386], ["H", "2i", 0.3867, 0.2105, 0.1641], ["H", "2i", 0.4027, 0.5734, 0.2693], ["H", "2i", 0.4189, 0.7667, 0.6551], ["O", "2i", 0.1332, 0.1551, 0.8025], ["N", "2i", 0.3044, 0.4002, 0.5506], ["N", "2i", 0.3907, 0.0205, 0.7822], ["N", "2i", 0.4685, 0.9654, 0.3199]], "relaxed_in": "r²SCAN+rVV10", "starting_structure": "a measured one from the Crystallography Open Database"}, "values": {"r²SCAN_gap_without_the_coupling_eV": 2.35, "r²SCAN_gap_with_the_coupling_eV": 2.35, "valence_top_at": "zone-boundary point k = (0.5, 0.5, 0)", "conduction_bottom_at": "zone-boundary point k = (0, 0.5, 0.5)", "valence_spin_splitting_meV": 0, "valence_spin_splitting_coefficient_α_eV_Å": 0, "conduction_spin_splitting_meV": 0, "conduction_spin_splitting_coefficient_α_eV_Å": 0}, "ground_state": {"method": "r²SCAN+rVV10", "program": "dft", "energy_above_hull_meV_per_atom": 275, "magnetic_order": "none"}, "notes_on_the_results": {"notes": ["Without the coupling, neither edge is a threefold level that lies clear of the other bands, so no split-off energy is given.", "The remaining notes are on the crystal's structure and ground state.", "Its volume ends 6% smaller than in the measured structure from which it began. The calculation leaves out thermal and zero-point expansion."]}, "run_times": {"this_property": ["r²SCAN single point, 2 runs (68 atoms): 8 s (18 k-points) and 18 s (64 k-points) on 16 vCPUs (AMD EPYC).", "r²SCAN single point with band energies, 3 runs (68 atoms, 18 k-points): from 8 s (bands at 15 k-points) to 20 s (bands at 94 k-points) on 16 vCPUs (AMD EPYC), summing to 46 s.", "r²SCAN+SOC single point with band energies (68 atoms, 18 k-points, with a search for the band edges over many further k-points): 27 s on 16 vCPUs (AMD EPYC).", "Together these used 26 vCPU-minutes."]}}